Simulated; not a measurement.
{"step": "COOH* → CO* + OH*", "face": "Ni(111)", "about": "Part of a network of reactions for the thermal atomic layer deposition of Ni on itself. The slab was cut from the crystal at rev-vdW-DF2's lattice (a = 3.497 Å), and is 6.1 Å thick, with its lowest 50% of atoms held. It's a magnet in rev-vdW-DF2, with up to 0.7 μB on an atom, and the learned potentials that proposed its structures take no spin. In rev-vdW-DF2's tests of this slab with Cl, CO and an adatom, a finer k-mesh than the energies' moved an energy of adsorption by up to 0.01 eV (0.8%), a wider cell (where the site was the same) by 0.007 eV (0.4%), and more held layers by 0.01 eV (0.6%), where the percentages are of those energies' mean size. r²SCAN+rVV10 makes the clean slab a stronger magnet than rev-vdW-DF2 does (0.81 μB an atom against 0.65), and can stand apart on it: counted from CH₄ and H₂, it puts a C atom 0.48 eV higher, against at most 0.13 on the pure metals without spin.", "method": "Plane-wave PAW DFT in our DFT code. rev-vdW-DF2 made the structures and vibrations, from starts that learned potentials proposed, and r²SCAN+rVV10, optB88-vdW and RPBE are single points on those structures. optB88-vdW is close kin to rev-vdW-DF2, so their agreement shows little, and RPBE has no dispersion, so it binds large fragments too weakly. A star marks what is adsorbed. Each fragment is alone in its cell on a clean face, where a film that grows is crowded and rough. Energies are electronic, with no zero-point energy unless they say so. The slab is Ni64, with its lowest 32 atoms held, in a cell of 0.85 nm² by 22.5 Å, with a dipole correction. Its k-mesh is 2×2 shifted for structures and 3×3 shifted for energies, which are extrapolated from a Gaussian smearing of 0.2 eV. Each energy had a search for lower electronic states. rev-vdW-DF2's also tested for a magnet, and the other methods have spin only where it found one. Wavenumbers are with the slab held still, so by the reduced mass the stretch of a bond to one of its atoms is too low, by up to about half where that atom is much the lighter. Reactants and products are each at their lowest found, and apart, from runs that aren't among those timed here. Atoms count as bonded within 1.22 times the sum of their covalent radii plus 0.1 Å, and hollows of different stacking aren't told apart.", "search": "The learned potential PET-MAD began 18 scans and 40 guesses with the bonds half made, and refined the lowest, which it also tried at 24 other places. Another learned potential climbed from 32 copies of the lowest tops. DFT tried 4 of the lowest paths, and a lower one may exist. Moves between sites and conformers are taken to be faster than the step. One calculator jumped between all these structures, which is the likely cause of any warning on its trajectory's energy.", "known_errors": ["Against 15 barriers of small molecules on Ru, Rh, Ir and NiAl, derived from measurements (three are those of functionals that match molecular beams, one of them RPBE), the mean absolute error was 0.41 eV (46% of the mean size) in rev-vdW-DF2, 0.50 (55%) in r²SCAN+rVV10, 0.35 (39%) in optB88-vdW and 0.16 (18%) in RPBE. On average rev-vdW-DF2 put the 7 from the gas 0.56 eV (77%) too low, the 5 splittings on the surface 0.29 eV (31%) too low and the 3 recombinations 0.28 eV (22%) too high. In rev-vdW-DF2, 29 differences between them of over 0.2 eV (0.87 on average) were 58% off, and 86% had the right sign. So rev-vdW-DF2 missed our pass mark (0.2 eV and 25%, with differences under 50% off and 85% right in sign). RPBE met it. Trends between faces are barely tested. No measured case had a halogen, a precursor or a large ligand, or was on Mo or a silicide.", "A random 162 steps were searched again on PET-MAD alone, about three times as hard and from another seed. In rev-vdW-DF2 its top was over 0.1 eV lower (about 14% of a typical barrier) in 24, and that much higher in 11. Only 10 of the lower ones were converged saddles that lead to the products, and those were at most 0.5 eV lower.", "As a test of the program alone, VASP made r²SCAN+rVV10 single points on the same structures for 1099 steps of smaller fragments without spin. Its barriers differed from our DFT code's by a mean 0.004 eV (0.6% of their mean size), and by at most 0.03."], "outcome": "The top is a saddle that was converged on DFT's forces, with a negative curvature along its mode. DFT relaxations from its two sides gave the structures before and after it. Those could stop at 0.05 eV/Å, so either may be a shelf and no true minimum.", "top_above_the_reactants_eV": {"rev-vdW-DF2": 0.46, "r²SCAN+rVV10": 0.44, "optB88-vdW": 0.4, "RPBE": 0.42, "range": "0.06 eV, 14% of their mean size (0.06 eV without RPBE)"}, "reaction_energy_eV": {"rev-vdW-DF2": -1.06, "r²SCAN+rVV10": -1.19, "optB88-vdW": -1.07, "RPBE": -0.88, "range": "0.31 eV, 30% of their mean size (0.13 eV without RPBE)", "signs": "agree"}, "rates": {"about": "By transition-state theory, at kT/h over the highest in free energy of the top and the two sides, with no tunnelling, diffusion or count of equivalent paths. Where two fragments meet, a constant is per site, and is to be multiplied by both coverages. The adsorbate's atoms vibrate harmonically on a rigid slab, with imaginary modes and those under 50 cm⁻¹ raised to that, which understates the entropy of what is loosely bound.", "°C": [200, 300, 400], "forward": {"rev-vdW-DF2_zero_point_change_to_the_top_eV": -0.08, "rev-vdW-DF2_prefactor_over_the_top_at_300_°C_per_s": "1.9e+13", "log10_rate_constant_per_s": {"rev-vdW-DF2": [9.2, 10.0, 10.5], "r²SCAN+rVV10": [9.4, 10.2, 10.7], "optB88-vdW": [9.8, 10.4, 10.9], "RPBE": [9.5, 10.3, 10.8], "range": [0.6, 0.4, 0.4], "range_without_RPBE": [0.6, 0.4, 0.4]}}, "backward": {"rev-vdW-DF2_zero_point_change_to_the_top_eV": 0.0, "rev-vdW-DF2_prefactor_over_the_top_at_300_°C_per_s": "2.7e+13", "log10_rate_constant_per_s": {"rev-vdW-DF2": [-2.7, 0.1, 2.1], "r²SCAN+rVV10": [-4.0, -0.9, 1.2], "optB88-vdW": [-2.2, 0.5, 2.4], "RPBE": [-0.5, 2.0, 3.7], "range": [3.5, 2.9, 2.5], "range_without_RPBE": [1.8, 1.4, 1.2]}}}, "in_rev-vdW-DF2": {"apart": {"COOH*": "O to 1 Ni; C to 1 Ni", "CO*": "C to 3 Ni", "OH*": "O to 3 Ni"}, "along_the_path": {"before": {"eV_against_the_top_on_the_structures_mesh": -0.1, "parting_C2–O3_Å": 1.43, "bonded": "C to 1 Ni; O to 1 Ni"}, "top": {"eV_against_the_top_on_the_structures_mesh": 0.0, "parting_C2–O3_Å": 1.76, "bonded": "C to 1 Ni; O to 1 Ni"}, "after": {"eV_against_the_top_on_the_structures_mesh": -1.54, "parting_C2–O3_Å": 4.28, "bonded": "C to 3 Ni; O to 3 Ni"}}, "at_the_top": {"bonds_to_the_slab_Å": {"C2–Ni(s)": [1.83], "O3–Ni(s)": [1.94]}, "own_bonds_Å": {"O1–C2": 1.17, "C2–O3": 1.76, "O3–H4": 0.98}, "bader_charge_e": -0.48, "bader_charges_e": {"O1": -1.12, "C2": 1.06, "O3": -0.96, "H4": 0.55}, "work_function_eV": {"clean": 5.33, "with_it": 5.43}, "d_band_centre_of_the_bonded_atoms_when_clean_eV": -1.46, "moment_of_the_cell_μB": {"clean": 41.45, "with_it": 41.21}, "largest_move_of_a_slab_atom_Å": 0.11, "wavenumbers_cm-1": "295i 41 80 130 272 359 374 469 595 854 1863 3560", "structure_Å": "O1 0.00 0.00 2.95; C2 -0.43 0.28 1.90; O3 -2.15 0.65 1.96; H4 -2.57 0.05 2.61; Ni(s) -0.13 0.50 0.10; Ni(s) -2.68 0.51 0.10"}}, "run_times": ["a search for a fragment's poses with the learned potential PET-MAD (68 atoms): 406 s on 16 vCPUs (AMD EPYC).", "a search for a step's saddles with the learned potential PET-MAD (68 atoms): 885 s on 16 vCPUs (Intel Xeon).", "rev-vdW-DF2 search for a saddle and its ends in our DFT code, with the learned potential PET-MAD choosing the steps, 2 runs (68 atoms): 620 to 8,539 s each on 16 vCPUs (AMD EPYC, Intel Xeon).", "rev-vdW-DF2 relaxation of a slab in our DFT code (64 atoms): 78 s on 16 vCPUs (AMD EPYC).", "rev-vdW-DF2 single point on a slab in our DFT code, with a search for lower electronic states, 3 runs (64 to 68 atoms): 145 to 323 s each on 16 vCPUs (AMD EPYC, Intel Xeon).", "r²SCAN+rVV10 single point on a slab in our DFT code, with a search for lower electronic states, 2 runs (64 to 68 atoms): 550 to 1,023 s each on 16 vCPUs (Intel Xeon).", "optB88-vdW single point on a slab in our DFT code, with a search for lower electronic states, 2 runs (64 to 68 atoms): 158 to 162 s each on 16 vCPUs (AMD EPYC).", "RPBE single point on a slab in our DFT code, with a search for lower electronic states, 2 runs (64 to 68 atoms): 121 to 316 s each on 16 vCPUs (AMD EPYC, Intel Xeon).", "searches for saddles and their ends with a learned potential, and not DFT (68 atoms): 7 s on one shared H100.", "rev-vdW-DF2 force constants of an adsorbate by finite differences in our DFT code (68 atoms): 1,507 s on 16 vCPUs (Intel Xeon)."]}